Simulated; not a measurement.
{"formula": "CuZn3InS5", "space_group": "P1", "property": "point defect", "of": {"defect": "Zn on Cu's site", "site": ["Cu", "1a", 0.4993, 0.8712, 0.3973]}, "method": {"name": "HSE06 supercell at one k-point, with the atoms held where r²SCAN left them after a search in PBEsol, and corrected for its size", "program": "VASP 6.6.1, with our DFT code for the band gap and the permittivities, and pydefect 0.10.1 for the correction"}, "notes": ["Charges from +1 to −1 were calculated, in a supercell of 80 atoms whose images lie 12.0 Å apart. There, at one mean-value k-point, away from Γ, VASP relaxed twelve defect structures with PBEsol, and then, with r²SCAN, the best at each charge that the defect held. A relaxation stops, often at its first step in the second functional, once it is predicted to gain under 4 meV more in the first or 8 meV in the second, and that gain is counted. One that runs out of steps may have up to 50 meV left. The size correction (after Kumagai and Oba) uses a static permittivity of 8.9 to 9.6 by axis. Of two sites it is on the one that is lowest at a charge of +1, by 0.11 eV in PBEsol. Its other charges were started only there, and on another site its levels may differ.", "Only the nearest neighbours are listed, so longer bonds may be left out.", "A shallow level's depth isn't the hybrid's own, since the model takes its mass and permittivity from the study in r²SCAN.", "The remaining notes are on the crystal's structure and ground state.", "r²SCAN puts Cu's and Ag's filled d levels too high, so such a compound's gap is typically 0.6 to 1.1 eV too narrow, and can close."], "structure": {"cell": {"a": 6.321, "b": 6.658, "c": 10.172, "alpha": 109.11, "beta": 90.02, "gamma": 89.97}, "sites": [["Cu", "1a", 0, 0, 0], ["Cu", "1a", 0.4993, 0.8712, 0.3973], ["Zn", "1a", 0.0033, 0.2028, 0.4015], ["Zn", "1a", 0.4972, 0.265, 0.2067], ["Zn", "1a", 0.496, 0.4629, 0.5892], ["Zn", "1a", 0.4987, 0.6697, 0.0017], ["Zn", "1a", 0.9903, 0.4022, 0.7944], ["Zn", "1a", 0.9972, 0.7995, 0.598], ["In", "1a", 0.499, 0.0616, 0.7994], ["In", "1a", 0.9978, 0.5984, 0.1997], ["S", "1a", 0.3627, 0.9988, 0.0099], ["S", "1a", 0.3657, 0.4143, 0.7971], ["S", "1a", 0.3674, 0.7907, 0.5868], ["S", "1a", 0.3694, 0.1957, 0.3999], ["S", "1a", 0.3907, 0.6001, 0.2006], ["S", "1a", 0.8624, 0.88, 0.4077], ["S", "1a", 0.8675, 0.2478, 0.1984], ["S", "1a", 0.8677, 0.6714, 0.9895], ["S", "1a", 0.8672, 0.4698, 0.5974], ["S", "1a", 0.8913, 0.0678, 0.8014]], "relaxed_in": "r²SCAN", "starting_structure": "a calculated one from the Materials Project"}, "values": {"host_band_gap_eV": 2.18, "stable_charges": [1, 0], "further_charges_may_be_stable": true, "transition_levels": [{"charges": "+1/0", "above_valence_band_eV": 2.14, "below_conduction_band_eV": 0.03, "kind": "shallow donor"}]}, "ground_state": {"method": "r²SCAN", "program": "our DFT code", "energy_above_hull_meV_per_atom": 11, "magnetic_order": "none"}, "notes_on_the_results": {"notes": ["VASP then ran HSE06 on four of the defect's structures and on the perfect cell, with the atoms held. Those are the states that were stable in r²SCAN or might become so, and the hybrid hasn't tested any other charge. The valence-band top is the perfect cell's highest level, moved by r²SCAN's step from its k-point to the true top, and the gap of 2.2 eV is HSE06's by our DFT code.", "As the Fermi level rises through the gap, the defect's charge goes from +1 to 0. (+1/0) is shallow: no deeper state of its electron was found, and a hydrogen-like model with a calculated band mass of 0.2 free-electron masses binds it by roughly 0.032 eV. No negative state was found to be stable in the gap (but no starting structure put a second electron into the first one's distortion).", "Counting from the valence-band top, the study from r²SCAN's energies, in the same gap, has (+1/0) at 2.12 eV. That study's energy at a charge of 0 isn't plain r²SCAN's, whose self-interaction tends to spread a carrier. The trapped electron's energy is taken from its orbital, as calculated in the same structure without that carrier. Not all of that study's levels are settled.", "At a charge of +1, it has 4 S at 2.33 to 2.37 Å, where Cu had 4 S at 2.31 Å."], "on_the_method": {"known_error": "This sort of defect wasn't checked systematically, but donors' levels deeper than 0.1 eV were 0.3 eV from measured ones on average, and anion vacancies' 0.5 eV."}}, "run_times": {"this_property": ["Our DFT code, r²SCAN single point (20 atoms, 24 k-points): 15 s on 4 vCPUs (AMD EPYC 9R45).", "Our DFT code, HSE06 single point (20 atoms, 36 k-points): 3.3 min on 32 vCPUs (AMD EPYC).", "Our DFT code, r²SCAN single point with band energies (20 atoms, 75 k-points, bands at 4 k-points): 21 s on 16 vCPUs (AMD EPYC).", "Our DFT code, r²SCAN DFPT Γ-point phonons, permittivity and Born charges with their ground state (20 atoms, 60 k-points, further k-points of its own for the field's response): 7.4 min on 16 vCPUs (AMD EPYC).", "pydefect, finite-size charge corrections, 20 runs: 1 to 4 s each on 4 vCPUs, summing to 41 s.", "Its runs, timed or not, include those on the perfect crystal, and the semilocal search for the defect's structures."]}}